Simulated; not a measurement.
{"formula": "ZnPaBr6", "space_group": "C2/m", "property": "band gap", "method": {"name": "HSE06, without phonons or spin–orbit coupling", "program": "dft", "known_error": "We have no test on such magnets, and in our tests on four magnetic dioxides of actinides HSE06 missed the measured gap by 0.3 eV on average."}, "notes": ["Spin–orbit coupling, which is left out, splits a partly filled f shell, and may change this gap markedly.", "The remaining notes are on the crystal's structure and ground state.", "Few compounds of Pa have been made, so a missing competing phase is likelier than usual.", "A partly filled 5f shell has several states in r²SCAN, and a calculation can end in one that is up to 0.1 eV per atom above the lowest, with another gap and another ranking of the magnetic orders.", "r²SCAN puts the filled 5f levels of protactinium too high and the empty ones too low, so the real gap may be much wider than r²SCAN's, as it was by 1.5 to 2 eV in our tests of three dioxides.", "r²SCAN+rVV10 can choose the wrong magnetic order, or give one to a crystal that really has none."], "caution": "The crystal's structure or ground state is in some doubt; see the notes after the results.", "structure": {"cell": {"a": 6.713, "b": 11.644, "c": 6.708, "beta": 109.05}, "sites": [["Zn", "2a", 0, 0, 0], ["Pa", "2d", 0, 0.5, 0.5], ["Br", "4i", 0.2505, 0, 0.7563], ["Br", "8j", 0.2265, 0.1614, 0.2331]], "relaxed_in": "r²SCAN+rVV10", "starting_structure": "a calculated one from the Alexandria database"}, "values": {"band_gap_eV": 2.71, "gap_type": "direct", "valence_top_at": "Γ", "conduction_bottom_at": "Γ", "least_direct_gap_eV": 2.71, "band_gap_with_spin_orbit_eV": null}, "ground_state": {"method": "r²SCAN+rVV10", "program": "dft", "energy_above_hull_meV_per_atom": 71, "band_gap_eV": 0.95, "band_gap_with_spin_orbit_eV": 0.81, "magnetic_order": "ferromagnetic", "kind_of_order_is_decided_in_this_method": false}, "notes_on_the_results": {"notes": ["Both edges belong to the majority spin.", "HSE06 with spin–orbit coupling isn't set up here for magnets. The change that the coupling makes in r²SCAN+rVV10 would leave a gap of 2.56 eV, but what it does to this partly filled shell there needn't hold in HSE06.", "The remaining notes are on the crystal's structure and ground state.", "The ground state's moments on protactinium are the spins alone, without the orbital moments that spin–orbit coupling brings. The real moments on protactinium, and their order, may be quite different, or they may vanish.", "The magnetic order is undecided, since the lowest states are too close to rank with confidence.", "The gap depends on the order: in r²SCAN+rVV10 and on the same k-points, another state, with opposed spins and no net moment, has a gap that is 0.10 eV wider."]}, "run_times": {"this_property": ["HSE06 single point with band energies, 2 runs (8 atoms, 3×3×3 k-mesh, bands at 6 k-points, spin-polarised): 82 to 88 s each on 16 vCPUs (AMD EPYC).", "PBEsol+U single point, 3 runs (8 atoms, 12 k-points, spin-polarised): 3 to 14 s each on 4 vCPUs (AMD EPYC), summing to 26 s.", "PBEsol+U search for the lowest filling of the orbitals (8 atoms, 12 k-points, spin-polarised, light settings): 11 s on 4 vCPUs (AMD EPYC).", "Together these used 48 vCPU-minutes."]}}